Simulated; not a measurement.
{"formula": "EuMn2As2", "space_group": "P-3m1", "property": "surface energy and work function", "of": {"face": "(1 0 -1 2)", "terminations": ["Mn, with As at 0.25 Å, As at 1.81 Å, Mn at 2.07 Å and Eu at 2.29 Å beneath it as cut", "Eu, with Mn at 0.22 Å beneath it as cut"]}, "method": {"name": "r²SCAN on a slab", "program": "dft", "known_error": "In our r²SCAN tests on four faces of Fe and Ni, work functions were 0.25 to 1.0 eV too low, and Fe's mean surface energy matched measurement; other magnets' are untested."}, "notes": ["The slab was started in the crystal's magnetic order, and no other was tried at the face.", "The surface stress is rough: in our test on one face of a metal, it went from 0.8 to 1.9 N/m with the mesh and the thickness.", "The moments are sizes, for each element's outermost atoms, however deep those lie. Each is within a sphere whose radius is about 0.4 of its atom's shortest bond, so a change in that bond at the face changes the value by that alone.", "The cut breaks 11.5 Eu–As (3.07 to 3.10 Å), 4.6 Eu–Mn (3.62 Å), 4.6 Mn–As (2.59 Å) and 2.3 Mn–Mn (2.98 Å) bonds per nm², for the two new faces together.", "The slab's two sides differ, so its energy and stress are their means, and any pair of numbers is in the order of the terminations.", "The slab is bare and stoichiometric. A learned potential (PET-OMat) chose its cut and starting positions, from which r²SCAN relaxed it, with its middle held. A reconstruction may have been missed, and no other thickness was tried.", "The remaining notes are on the crystal's structure and ground state.", "r²SCAN can make the volume of a compound of divalent Eu 5% too small.", "r²SCAN can give a metal moments that are too large, or that the real one lacks, and can choose the wrong order.", "r²SCAN's large moments on Mn made several metals' volumes over 5% too large in our tests."], "caution": "The crystal's structure or ground state is in some doubt; see the notes after the results.", "structure": {"cell": {"a": 4.256, "c": 7.079}, "sites": [["Eu", "1a", 0, 0, 0], ["Mn", "2d", "1/3", "2/3", 0.3804], ["As", "2d", "1/3", "2/3", 0.7361]], "relaxed_in": "r²SCAN", "starting_structure": "a measured one from the Crystallography Open Database", "slab": {"atoms": 20, "thickness_A": 10.2, "surface_cell": {"a": 4.26, "b": 10.22, "gamma": 90.0}}}, "values": {"mean_surface_energy_J_per_m2": 0.97, "work_function_eV": [4.5, 2.64], "mean_tensile_surface_stress_averaged_over_directions_N_per_m": 0.4, "outer_atoms_move_out_from_slab_middle_A": [{"Mn": -0.39}, {"Eu": -0.13}], "moment_within_spheres_of_topmost_atoms_μB": [{"Mn": 4.0, "Eu": 6.77}, {"Mn": 4.0, "Eu": 6.9}], "their_moment_within_spheres_in_the_crystal_μB": [{"Mn": 4.03, "Eu": 6.8}, {"Mn": 4.02, "Eu": 6.8}]}, "ground_state": {"method": "r²SCAN", "program": "dft", "energy_above_hull_meV_per_atom": 0, "magnetic_order": "ferrimagnetic", "kind_of_order_is_decided_in_this_method": false}, "notes_on_the_results": {"notes": ["Another cut of this face gives 0.89 J/m², as the mean of its two sides.", "The remaining notes are on the crystal's structure and ground state.", "The magnetic order is undecided, since the lowest states are too close to rank with confidence.", "In its magnetic order, a distortion shifts atoms by up to 0.02 Å, which is averaged out in the structure that is given.", "r²SCAN puts europium's filled 4f states too high, which often closes a gap, and then makes its magnetic order unreliable. In that functional the crystal's electrons nearly fill whole bands, so the real one may well be a semiconductor."]}, "run_times": {"this_property": ["The learned potential PET-OMat, first guess at the structure, which DFT may not use (5 atoms): 10 s on 4 vCPUs (AMD EPYC).", "The learned potential PET-OMat, screening and relaxations of candidate slabs, 3 runs (at most 96 atoms): from 47 s (1 face) to 4.5 min (12 faces) on 16 vCPUs, summing to 6.1 min.", "r²SCAN relaxation in a fixed cell, 4 runs (spin-polarised, cell with vacuum): from 15 s (10 atoms, 81 k-points, 5 steps) to 7.7 min (40 atoms, 20 k-points, 17 steps) on 16 vCPUs (AMD EPYC), summing to 13 min.", "r²SCAN single point, 8 runs (spin-polarised): from 16 s (5 atoms, 1,690 k-points) to 4.0 min (40 atoms, 42 k-points, cell with vacuum) on 16 vCPUs, summing to 12 min.", "Together these used 8.2 vCPU-hours.", "These runs were for 4 cuts of its faces together."]}}